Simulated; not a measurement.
{"formula": "Hf2VRu5B2", "space_group": "P4/mbm", "property": "Mössbauer parameters", "of": {"nucleus": "99Ru"}, "method": {"name": "r²SCAN", "program": "dft", "known_error": "In our tests its isomer shifts missed 11 measured ones by 0.06 mm/s on average, of a range of 1.9."}, "notes": ["The parameters are for atoms at rest. Velocities are for the γ ray of 89.4 keV. The coupling is eQVzz, for the excited level's tabulated quadrupole moment Q of +231 mb (Stone, IAEA, INDC(NDS)-0833, 2021). A site's number counts its element's sites in the structure's order.", "The isomer shift is against Ru metal, from the density at the nucleus by a straight line that is fitted to the measured shifts of 11 sites. Four of those are complex ions, which we calculated in salts of our own choice. We haven't compared this nucleus's calculated couplings with measured ones.", "Spin–orbit coupling is left out, which can move the gradients at and beside Hf. In our tests it moved some heavy elements' by next to nothing, and Bi's in Bi₂Se₃ by over half.", "Where the asymmetry is near 1, the signs and Vzz's axis say little."], "values": {"sites": {"Ru1": {"isomer_shift_mm_per_s": -0.1, "quadrupole_coupling_mm_per_s": -0.53, "Vzz_1e21_V_per_m2": -6.81, "asymmetry": 0.9, "Vzz_axis": "at right angles to c"}, "Ru2": {"isomer_shift_mm_per_s": -0.11, "quadrupole_coupling_mm_per_s": -0.23, "Vzz_1e21_V_per_m2": -2.98, "asymmetry": 0.49, "Vzz_axis": "at right angles to c"}}, "mean_isomer_shift_mm_per_s": -0.11}, "structure": {"cell": {"a": 9.287, "c": 3.045}, "sites": [["Hf", "4g", 0.1758, 0.6758, 0], ["V", "2a", 0, 0, 0], ["Ru", "2c", 0, 0.5, 0.5], ["Ru", "8j", 0.0694, 0.2131, 0.5], ["B", "4g", 0.3767, 0.8767, 0]], "relaxed_in": "r²SCAN", "starting_structure": "a calculated one from the Alexandria database"}, "ground_state": {"method": "r²SCAN", "program": "dft", "energy_above_hull_meV_per_atom": 0, "magnetic_order": "none"}, "notes_on_the_results": {"notes": ["By Löwdin's projections, Ru1's d orbitals hold 7.26 electrons, and dxy + dx²−y² − (dxz + dyz)/2 − dz² is +0.15, with z along the axis of Vzz; Ru2's d orbitals hold 7.29 electrons, and dxy + dx²−y² − (dxz + dyz)/2 − dz² is −0.06, with z along the axis of Vzz. These counts move charge from anions to cations, so they compare only between sites with like neighbours, and to about 0.03 electron. A positive imbalance makes Vzz more positive, but uneven p orbitals, which aren't counted, often outweigh it."]}, "run_times": {"this_property": ["r²SCAN single point with electric field gradients, 2 runs (20 atoms): 20 s (700 k-points) and 39 s (320 k-points) on 16 vCPUs.", "r²SCAN single point (20 atoms, 320 k-points): 17 s on 16 vCPUs (AMD EPYC).", "Together these used 20 vCPU-minutes."]}}